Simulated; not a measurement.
{"formula": "Cs4KCuSb2", "space_group": "R-3m", "property": "Bader charges", "method": {"name": "r²SCAN+rVV10, with Bader's analysis of the density", "program": "our DFT code", "known_error": "In our tests on over 100 crystals, our DFT code's and VASP's mean charges of an element differed by 0.01 e in the median, and by about 0.3 e at most, in perchlorates, where our DFT code's match a calculation with all the electrons."}, "notes": ["Sites are numbered by element in the order of the structure's list, and are given only where an element's atoms differ by 0.05 e or more.", "A Bader charge is not an oxidation state: in a salt it's usually smaller, and in an alloy it also counts how the atoms share the space.", "Our own script averages the atoms' charges, and gives any maximum of the density on a bond between two like atoms of a non-metal or metalloid to those atoms.", "The values leave out spin–orbit coupling.", "The remaining notes are on the crystal's structure and ground state.", "Without spin–orbit coupling, a narrow gap in r²SCAN+rVV10 of a compound of Sb, Te, Hg or Tl can be too wide as well as too narrow."], "values": {"mean_charges_e": {"Cs": 0.64, "K": 0.77, "Cu": -0.34, "Sb": -1.5}, "charges_of_unlike_sites_e": {"Cs1": 0.67, "Cs2": 0.61}, "mean_basin_volumes_Å3": {"Cs": 41.0, "K": 27.1, "Cu": 25.6, "Sb": 60.8}}, "structure": {"cell": {"a": 6.358, "c": 28.998}, "sites": [["Cs", "6c", 0, 0, 0.1424], ["Cs", "6c", 0, 0, 0.2845], ["K", "3a", 0, 0, 0], ["Cu", "3b", 0, 0, 0.5], ["Sb", "6c", 0, 0, 0.4144]], "relaxed_in": "r²SCAN+rVV10", "starting_structure": "a calculated one from the Open Quantum Materials Database"}, "ground_state": {"method": "r²SCAN+rVV10", "program": "our DFT code", "energy_above_hull_meV_per_atom": 58, "magnetic_order": "none"}, "run_times": {"this_property": ["Our DFT code, r²SCAN+rVV10 single point with Bader charges (8 atoms, 108 k-points): 56 s on 4 vCPUs (Intel Xeon)."]}}